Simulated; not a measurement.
{"formula": "Tc", "space_group": "P6_3/mmc", "property": "sound speeds, the Debye temperature, and rough estimates of the thermal conductivity", "method": {"name": "Christoffel's equation for sound, starting from the crystal as relaxed in r²SCAN+D4", "program": "dft", "run_in": "r²SCAN+D4", "by_quantity": ["Debye temperature, longitudinal speed of sound, transverse speed of sound: r²SCAN+D4, from the elastic constants"], "in_general": "The elastic constants, from strained cells in the ground state's own method, give the speeds and the Debye temperature. Cahill's model gives the conductivity of a glass, and Slack's formula a rough one for the crystal, with no scattering calculated and the anharmonicity guessed from Poisson's ratio. In our test on 51 measured crystals, with r²SCAN's elastic constants, Slack's was typically off by a factor of 2.6, either way. The ground state's own program gives the stresses. Our own scripts fit the elastic constants to them, and apply the published formulas."}, "structure": {"cell": {"a": 2.731, "c": 4.372}, "sites": [["Tc", "2c", "1/3", "2/3", 0.25]], "relaxed_in": "r²SCAN+D4", "starting_structure": "a measured one from the Crystallography Open Database"}, "values": {"longitudinal_sound_speed_of_a_polycrystal_in_km/s": 6.61, "shear_sound_speed_of_a_polycrystal_in_km/s": 3.42, "Debye_mean_of_the_sound_speeds_in_km/s": 3.81, "highest_sound_speed_in_any_direction_in_km/s": 7.13, "lowest_sound_speed_in_any_direction_in_km/s": 3.19, "acoustic_impedance_of_a_polycrystal_in_MRayl": 76.2, "Debye_temperature_from_the_elastic_constants_in_K": 470, "least_lattice_thermal_conductivity_at_300_K_by_Cahill's_model_in_W/(m_K)": 1.08, "lattice_thermal_conductivity_at_300_K_by_Slack's_formula_in_W/(m_K)": null}, "notes_on_the_results": {"notes": ["Sound, from the elastic constants by the DFT code's r²SCAN+D4: in a polycrystal 6.61 km/s lengthwise and 3.42 in shear, from a bulk modulus of 324 GPa, a shear modulus of 134 GPa and a density of 11.52 g/cm³. Its acoustic impedance is 76.2 MRayl.", "The three waves' speeds in km/s are 6.69, 3.34 and 3.19 along a; 7.13, 3.19 and 3.19 along c. Over all directions they range from 3.19 to 7.13.", "Debye temperature: 470 K, from a mean speed of 3.81 km/s, which is over the single crystal's directions and weights the slowest waves most.", "Cahill's model gives 1.08 W/(m K) at 300 K for the conductivity that its lattice would have as a glass, which is roughly the least that it could have.", "In r²SCAN+D4 it is a metal, whose electrons carry and scatter heat, so Slack's estimate is left out.", "A scan of these strained cells with the program dftd4 found no sharp step in D4."]}, "run_times": {"this_calculation": ["r²SCAN+D4 relaxation in a fixed cell for the elastic constants, 5 runs (2 atoms, 17,100 k-points): from 3 s (1 step) to 77 s (9 steps) on 16 vCPUs (AMD EPYC), summing to 2.5 min.", "dftd4, D4 dispersion coefficients under strain (2 atoms): 1 s on 4 vCPUs (AMD EPYC).", "Together these used 40 vCPU-minutes."]}}